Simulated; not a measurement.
{"formula": "Na2Cu2ZrS4", "space_group": "C2/m", "property": "point defect", "of": {"defect": "Na vacancy"}, "method": {"name": "HSE06 supercell at one k-point, with the atoms held where r²SCAN left them after a search in PBEsol, and corrected for its size", "program": "VASP 6.6.1, with our DFT code for the band gap and the permittivities, and pydefect 0.10.1 for the correction"}, "notes": ["The remaining notes are on the crystal's structure and ground state.", "r²SCAN puts Cu's and Ag's filled d levels too high, so such a compound's gap is typically 0.6 to 1.1 eV too narrow, and can close."], "caution": "Some of these results are doubtful; see the notes after them.", "values": {"host_band_gap_eV": 0.73, "stable_charges": [0, -1], "transition_levels": [{"charges": "0/-1", "above_valence_band_eV": null, "below_conduction_band_eV": null}]}, "structure": {"cell": {"a": 13.676, "b": 3.728, "c": 7.068, "beta": 112.45}, "sites": [["Na", "4i", 0.138, 0, 0.5591], ["Cu", "4i", 0.32, 0, 0.0116], ["Zr", "2a", 0, 0, 0], ["S", "4i", 0.2045, 0, 0.2008], ["S", "4i", 0.4891, 0, 0.2469]], "relaxed_in": "r²SCAN", "starting_structure": "a calculated one from the Materials Project"}, "ground_state": {"method": "r²SCAN", "program": "our DFT code", "energy_above_hull_meV_per_atom": 1, "magnetic_order": "none"}, "notes_on_the_results": {"notes": ["Charges from +1 to −1 were calculated, in a supercell of 54 atoms whose images lie 9.5 Å apart. There, at one mean-value k-point, away from Γ, VASP relaxed six defect structures with PBEsol, and then, with r²SCAN, the best at each charge that the defect held. A relaxation stops, often at its first step in the second functional, once it is predicted to gain under 4 meV more in the first or 8 meV in the second, and that gain is counted. One that runs out of steps may have up to 50 meV left. The size correction (after Kumagai and Oba) uses a static permittivity of 12 to 33 by axis, from our DFT code's perturbation theory with r²SCAN. That functional gives this crystal a direct gap of only 0.11 eV, so the permittivity is a rough one, from a coarse k-mesh that avoids the points of high symmetry.", "VASP then ran HSE06 on two of the defect's structures and on the perfect cell, with the atoms held. Those are the states that were stable in r²SCAN or might become so, and the hybrid hasn't tested any other charge. The valence-band top is the perfect cell's highest level, moved by r²SCAN's step from its k-point to the true top, and the gap of 0.7 eV is HSE06's by our DFT code.", "A carrier is widely spread in the hybrid. In so small a cell its exchange with itself and the size correction then make its level too deep, so that isn't settled. In our tests such acceptors came out 0.15 to 0.35 eV deeper than measured.", "As the Fermi level rises through the gap, the defect's charge goes from 0 to −1. (0/−1) isn't settled, and came out 0.14 eV above the valence-band top and 0.60 eV below the conduction-band bottom. No positive state was found to be stable in the gap.", "Counting from the valence-band top, the study from r²SCAN's energies, in the same gap, has (0/−1) not settled.", "At a charge of −1, its 7 nearest S (at first 2.86 to 3.19 Å away) move by under 0.05 Å on average, and its 3 nearest Cu (at first 3.22 to 3.42 Å away) move by under 0.05 Å on average. At a charge of 0, with one unpaired electron, its 7 nearest S (at first 2.86 to 3.19 Å away) move by under 0.05 Å on average, and its 3 nearest Cu (at first 3.22 to 3.42 Å away) move by under 0.05 Å on average.", "At a charge of 0 a carrier has a wide orbital, which in so small a cell gains up to 0.13 eV too much by exchange with itself, so it may be bound that much less.", "Not every starting structure settled in the search for a distortion that traps a hole at a charge of −1, so a lower state at a charge of 0 may have been missed."], "on_the_method": {"known_error": "This sort of defect wasn't checked systematically, but donors' levels deeper than 0.1 eV were 0.3 eV from measured ones on average, and anion vacancies' 0.5 eV."}}, "run_times": {"this_property": ["Our DFT code, r²SCAN single point (9 atoms, 60 k-points): 8 s on 4 vCPUs (Intel Xeon).", "Our DFT code, HSE06 single point with band energies, 2 runs (9 atoms, 108 k-points): 36 s (bands at 1 k-point) and 93 s (bands at 5 k-points) on 16 vCPUs.", "Our DFT code, HSE06 single point (9 atoms, 108 k-points): 43 s on 16 vCPUs (Intel Xeon).", "Our DFT code, r²SCAN single point with band energies (9 atoms, 108 k-points, bands at 4 k-points): 11 s on 4 vCPUs (Intel Xeon).", "Our DFT code, r²SCAN DFPT permittivity and Born charges with their ground state (9 atoms, 60 k-points): 48 s on 16 vCPUs (AMD EPYC).", "Our DFT code, r²SCAN DFPT Γ-point phonons with their ground state (9 atoms, 60 k-points): 7.0 min on 16 vCPUs (Intel Xeon).", "pydefect, finite-size charge corrections, 6 runs: 3 to 4 s each on 4 vCPUs, summing to 21 s.", "Its runs, timed or not, include those on the perfect crystal, and the semilocal search for the defect's structures."]}}